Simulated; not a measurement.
{"formula": "C17H18N2O2", "space_group": "P-1", "property": "band gap", "method": {"name": "HSE06, without phonons or spin–orbit coupling, but for the values that name the coupling", "program": "dft", "known_error": ""}, "notes": ["Coordinates of k are in the reciprocal axes of the conventional cell."], "caution": "The crystal's structure or ground state is in some doubt; see the notes after the results.", "structure": {"cell": {"a": 6.277, "b": 9.825, "c": 12.205, "alpha": 111.12, "beta": 95.42, "gamma": 97.92}, "sites": [["C", "2i", -0.0182, 0.0054, 0.3323], ["C", "2i", 0.0584, 0.8737, 0.2778], ["C", "2i", 0.0833, 0.1372, 0.3254], ["C", "2i", 0.127, 0.2089, 0.0084], ["C", "2i", 0.2368, 0.3616, 0.019], ["C", "2i", 0.2358, 0.8755, 0.2189], ["C", "2i", 0.3021, 0.1214, 0.6074], ["C", "2i", 0.2608, 0.1376, 0.2664], ["C", "2i", 0.2708, 0.5147, 0.2366], ["C", "2i", 0.3144, 0.5373, 0.7189], ["C", "2i", 0.2667, 0.6549, 0.4539], ["C", "2i", 0.3413, 0.0071, 0.2126], ["C", "2i", 0.3682, 0.4346, 0.142], ["C", "2i", 0.4149, 0.459, 0.6249], ["C", "2i", 0.3765, 0.5692, 0.354], ["C", "2i", 0.4209, 0.5901, 0.8354], ["C", "2i", 0.4729, 0.9891, 0.8489], ["H", "2i", -0.0218, 0.77, 0.2799], ["H", "2i", 0.0183, 0.2374, 0.3654], ["H", "2i", 0.1071, 0.4217, 0.0092], ["H", "2i", 0.1531, 0.5602, 0.7016], ["H", "2i", 0.1514, -0.0117, 0.9504], ["H", "2i", 0.107, 0.5334, 0.218], ["H", "2i", 0.1956, 0.1722, 0.5641], ["H", "2i", 0.1318, 0.5823, 0.4677], ["H", "2i", 0.1979, 0.7418, 0.4353], ["H", "2i", 0.331, 0.418, 0.5341], ["H", "2i", 0.2937, 0.7733, 0.1756], ["H", "2i", 0.3675, 0.1984, 0.6983], ["H", "2i", 0.3387, 0.3538, 0.9504], ["H", "2i", 0.3377, 0.2402, 0.2608], ["H", "2i", 0.3432, 0.6541, 0.9078], ["H", "2i", 0.4353, 0.0937, 0.5575], ["H", "2i", 0.3979, 0.8818, 0.8492], ["H", "2i", 0.379, 0.7073, 0.5375], ["O", "2i", 0.0381, 0.8073, 0.9463], ["O", "2i", 0.1886, 0.9854, 0.6071], ["N", "2i", 0.2221, 0.0923, 0.9545], ["N", "2i", 0.399, 0.108, 0.9007]], "relaxed_in": "r²SCAN+rVV10", "starting_structure": "a measured one from the Crystallography Open Database"}, "values": {"band_gap_eV": 3.39, "gap_type": "direct", "valence_top_at": "zone-boundary point k = (0, 0, 0.5)", "conduction_bottom_at": "zone-boundary point k = (0, 0, 0.5)", "least_direct_gap_eV": 3.39, "band_gap_with_spin_orbit_eV": 3.39}, "ground_state": {"method": "r²SCAN+rVV10", "program": "dft", "energy_above_hull_meV_per_atom": 191, "band_gap_eV": 2.65, "magnetic_order": "none"}, "notes_on_the_results": {"notes": ["Spin–orbit coupling doesn't change the gap in r²SCAN on this structure, and so is taken not to change HSE06's.", "The remaining notes are on the crystal's structure and ground state.", "The crystal's relaxation moved far from the starting structure.", "Its volume ends 7% smaller than in the measured structure from which it began. The calculation leaves out thermal and zero-point expansion."]}, "run_times": {"this_property": ["HSE06 single point with band energies (78 atoms, 16 k-points, bands at 4 k-points): 48 s on 32 vCPUs (Intel Xeon).", "r²SCAN single point, 2 runs (78 atoms): 12 s (16 k-points) and 44 s (72 k-points) on 16 vCPUs (Intel Xeon).", "r²SCAN single point with band energies, 3 runs (78 atoms, 16 k-points): from 32 s (bands at 30 k-points) to 46 s (bands at 81 k-points) on 16 vCPUs (Intel Xeon), summing to 1.9 min.", "r²SCAN+SOC single point with band energies (78 atoms, 16 k-points, with a search for the band edges over many further k-points): 42 s on 16 vCPUs (Intel Xeon).", "Together these used 81 vCPU-minutes.", "Of these, the runs added for a study of the band edges with spin–orbit coupling (methods run: r²SCAN, r²SCAN+SOC) used 56 vCPU-minutes.", "A calculation may also rest on runs that weren't added for it."]}}